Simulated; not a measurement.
{"material": "amorphous Si₀.₈Hf₀.₂O₁.₂₂N₀.₅₂ on GaN", "family": "amorphous insulators on GaN and silicon carbide", "design": {"channel": "GaN", "host": "Si", "guest": "Hf", "share": 0.2, "nitrogen": 0.3}, "what": "band alignment of amorphous Si₀.₈Hf₀.₂O₁.₂₂N₀.₅₂ on GaN(0001)", "method": "The line-up is the mean of 10 stacks in r²SCAN, and the insulator's edges are the median of 6 vibrating cells in dielectric-dependent PBE0. All were quenched with the learned potential PET-MAD. The channel's edges are HSE06's, with spin–orbit coupling. The code is our DFT code, but for the channel's lattice and spin–orbit shift and the permittivity, which are VASP's. The interfaces are abrupt, with no interlayer. A stack has a gap if r²SCAN gives it over 0.3 eV at its one k-point. The others are averaged in, and the barriers are unsound if they are the majority. The optical permittivity is from r²SCAN in VASP.", "check_against_measurements": {"summary": "Barriers for holes were compared with 18 photoemission values from three groups, mostly of simple oxides on GaN. A change of insulator within one group's values was 0.63 eV off, against 1.03 eV for predicting no change, but among the metal oxides alone it was hardly better than predicting no change. Barriers for electrons failed the same check (1.6 eV off, no better than no change), and oxynitrides, the interface's own dipole and the other properties are unchecked.", "properties": {"barrier for holes": {"bar": "missed, with an error in a change of 0.63 eV, where 0.5 was allowed and predicting no change gives 1.03", "least_change_taken_as_resolved": "0.65 eV"}}, "failed": {"barrier for electrons": "an error in a change of 1.63 eV, against a bar of 0.50 and 1.60 for predicting no change"}}, "known_limit": "Against 12 measured cases on GaN and SiC, ten of this method's conduction edges were within about 0.8 eV, as often high as low. MgO's was about 3 eV too low, and that of an oxide of Al and Ti 1.5 eV too high. So a change in the barrier for electrons between insulators was no better than predicting none.", "caveats": ["By our own rule, a cell is partly crystallised if its cations' strongest Bragg peak is over half a perfect crystal's. Glassy ones have 0.15 to 0.4 of it, and some lie between.", "The hybrid's gaps of these glasses can miss those of real films by about 2 eV either way. Silica's is 9.9 eV against a measured 8.9 (Afanas'ev and Stesmans, 2000), and MgO's barriers on GaN are 2.3 eV for holes and 0.1 for electrons, against a measured 1.2 and 2.8 (Supardan and colleagues, 2019)."], "against_photoemission": "This very pair wasn't compared. In the check's SiO₂ on GaN, the barrier for holes is within 0.1 eV of the median of 2 series of measurements (whose values span 1.2 eV). Nitrogen moves the valence edge, and this design may miss by another amount.", "percent_of_stacks_with_a_gap": 100.0, "channel_gap_ev": 3.154, "values": {"electron_barrier_ev": 2.654, "hole_barrier_ev": 0.568, "insulator_gap_ev": 6.376, "density_g_cm3": 3.7, "optical_permittivity": 2.943}, "standard_errors_of_sampling": {"electron_barrier_ev": 0.169, "hole_barrier_ev": 0.139, "insulator_gap_ev": 0.214, "density_g_cm3": 0.071, "optical_permittivity": 0.048}, "partly_crystallised_but_counted_with_the_rest": {"stacks": "0 of 10", "cells_of_the_glass": "0 of 6"}, "definitions": "The barrier for holes is the channel's valence edge less the insulator's, and that for electrons is the insulator's conduction edge less the channel's. By our own rule, the glass's valence edge passes over one filled level for every 20 anions, which in oxides usually puts it 0.2 to 0.7 eV under the highest, and with nitrogen can put it further. Its conduction edge passes over up to as many empty levels that are spread over fewer than ten atoms.", "run_times": ["r²SCAN and HSE06 on the channel's crystal in our DFT code (4 atoms): 11 s on 16 vCPUs (Intel Xeon).", "melt, quench and vibrations of the glass with PET-MAD, 6 runs (115 atoms): 1,674 to 1,772 s each on 4 vCPUs (AMD EPYC).", "r²SCAN relaxation of the glass in our DFT code, 6 runs (115 atoms): 163 to 928 s each on 16 vCPUs (AMD EPYC, Intel Xeon).", "levels of the glass in our DFT code, once with HSE06 and twice with dielectric-dependent PBE0, 6 runs (115 atoms): 235 to 730 s each on 16 vCPUs (AMD EPYC, Intel Xeon).", "melt and quench of the insulator on the channel with PET-MAD, 10 runs (299 atoms): 1,340 to 2,861 s each on 16 vCPUs (AMD EPYC).", "r²SCAN relaxation of the stack in our DFT code, 10 runs (389 atoms): 364 to 1,131 s each on 16 vCPUs (AMD EPYC, Intel Xeon)."]}